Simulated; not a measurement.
{"formula": "CuGaS2", "space_group": "I-42d", "property": "the elastic constants, and the bulk, shear and Young's moduli", "method": {"name": "small strains, starting from the crystal as relaxed in optB86b-vdW", "program": "VASP 6.6.1", "run_in": "optB86b-vdW", "as_run": ["VASP strained the relaxed crystal, in optB86b-vdW."], "in_general": "The cell is strained slightly along each independent direction, its atoms are relaxed, and the elastic constants are read from the stresses, in the ground state's own method and magnetic order. The moduli are Hill's means for a dense polycrystal at 0 K. They say how a perfect crystal gives at first, and nothing of when it yields or breaks. Our DFT code, VASP or ABINIT gives the forces and stresses, and our own scripts fit the constants to them. Outside our DFT code they also relax the atoms, and they correct VASP's stress for its cutoff."}, "notes": ["VASP strained the relaxed crystal, in optB86b-vdW."], "structure": {"cell": {"a": 5.337, "c": 10.567}, "sites": [["Cu", "4a", 0, 0, 0], ["Ga", "4b", 0, 0, 0.5], ["S", "8d", 0.2475, 0.25, 0.125]], "relaxed_in": "optB86b-vdW", "starting_structure": "a measured one from the Crystallography Open Database"}, "values": {"bulk_modulus_in_GPa": 81, "shear_modulus_in_GPa": 35, "Young's_modulus_in_GPa": 92}, "notes_on_the_results": {"notes": ["Elastic constants in GPa (atoms relaxed under strains of about 1%, x along a and y in the plane of a and b): C₁₁ = 109, C₁₂ = 65.8, C₁₃ = 66.9, C₃₃ = 111, C₄₄ = 48.8, C₆₆ = 49.0.", "A polycrystal, by Hill's mean: bulk modulus 80.9 GPa, shear modulus 35.2 GPa, Young's modulus 92.1 GPa, Poisson's ratio 0.31."]}, "run_times": {"this_calculation": ["The learned potential PET-OMat, finite-difference Hessian to precondition DFT's relaxation, 4 runs (8 atoms): 8 to 10 s each on 4 vCPUs (AMD EPYC), summing to 34 s.", "VASP, optB86b-vdW relaxation in a fixed cell for the elastic constants, 4 runs (8 atoms, 392 k-points): from 3.0 min to 4.6 min (both of those: 2 steps) on 16 vCPUs, summing to 16 min.", "Together these used 4.2 vCPU-hours."]}}